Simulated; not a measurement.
{"formula": "Mn2TaAl", "space_group": "Fm-3m", "property": "surface energy and work function", "of": {"face": "(1 1 1)", "terminations": ["half a plane of Mn, with Ta at 0.89 Å beneath it as cut", "half a plane of Mn, with Al at 0.89 Å beneath it as cut"]}, "method": {"name": "r²SCAN on a slab", "program": "dft", "known_error": "In our r²SCAN tests on four faces of Fe and Ni, work functions were 0.25 to 1.0 eV too low, and Fe's mean surface energy matched measurement; other magnets' are untested."}, "notes": ["The slab was started in the crystal's magnetic order, and no other was tried at the face.", "The surface stress is rough: in our test on one face of a metal, it went from 0.8 to 1.9 N/m with the mesh and the thickness.", "The moments are sizes, for each element's outermost atoms, however deep those lie. Each is within a sphere whose radius is about 0.4 of its atom's shortest bond, so a change in that bond at the face changes the value by that alone.", "The cut leaves half of one plane on each side, and a face that ends in a whole plane can have very different values.", "The cut breaks 18.3 Mn–Al (2.66 Å), 18.3 Mn–Mn (3.07 Å), 18.3 Mn–Ta (2.66 Å) and 18.3 Ta–Al (3.07 Å) bonds per nm², for the two new faces together.", "The slab's two sides differ, so its energy and stress are their means, and any pair of numbers is in the order of the terminations.", "The slab is bare and stoichiometric. A learned potential (PET-OMat) chose its cut and starting positions, from which r²SCAN relaxed it, with its middle held. A reconstruction may have been missed, and no other thickness was tried.", "The values leave out spin–orbit coupling.", "The remaining notes are on the crystal's structure and ground state.", "The magnetic orders were compared without spin–orbit coupling, which is strong on Ta, and can change which is lowest.", "r²SCAN can give a metal moments that are too large, or that the real one lacks, and can choose the wrong order."], "structure": {"cell": {"a": 6.145}, "sites": [["Mn", "8c", 0.25, 0.25, 0.25], ["Ta", "4a", 0, 0, 0], ["Al", "4b", 0.5, 0.5, 0.5]], "relaxed_in": "r²SCAN", "starting_structure": "a calculated one from the Materials Project", "slab": {"atoms": 24, "thickness_A": 10.6, "surface_cell": {"a": 4.35, "b": 7.53, "gamma": 90.0}}}, "values": {"mean_surface_energy_J_per_m2": 2.33, "work_function_eV": [4.05, 3.71], "mean_tensile_surface_stress_averaged_over_directions_N_per_m": 1.1, "outer_atoms_move_out_from_slab_middle_A": [{"Mn": -0.14}, {"Mn": -0.05}], "moment_within_spheres_of_topmost_atoms_μB": [{"Mn": 3.86, "Ta": 0.88}, {"Mn": 3.94, "Ta": 0.77}], "their_moment_within_spheres_in_the_crystal_μB": [{"Mn": 2.95, "Ta": 0.81}, {"Mn": 2.95, "Ta": 0.81}]}, "ground_state": {"method": "r²SCAN", "program": "dft", "energy_above_hull_meV_per_atom": 24, "magnetic_order": "ferrimagnetic"}, "notes_on_the_results": {"notes": ["Another cut of this face gives 2.41 J/m², as the mean of its two sides."]}, "run_times": {"this_property": ["The learned potential PET-OMat, first guess at the structure, which DFT may not use (4 atoms): 9 s on 4 vCPUs (AMD EPYC).", "The learned potential PET-OMat, screening and relaxations of candidate slabs, 3 runs (at most 96 atoms): from 20 s (1 face) to 78 s (8 faces) on 16 vCPUs (AMD EPYC), summing to 2.0 min.", "r²SCAN relaxation in a fixed cell, 4 runs (spin-polarised, cell with vacuum, 5 steps): from 29 s (20 atoms, 54 k-points) to 88 s (24 atoms, 45 k-points) on 16 vCPUs (Intel Xeon), summing to 3.2 min.", "r²SCAN single point, 5 runs (spin-polarised): from 21 s (12 atoms, 169 k-points, cell with vacuum) to 1.9 min (24 atoms, 104 k-points, cell with vacuum) on 16 vCPUs (Intel Xeon), summing to 5.5 min.", "r²SCAN single point, 3 runs (4 atoms, spin-polarised): from 57 s (3,211 k-points) to 1.8 min (3,510 k-points) on 4 vCPUs (Intel Xeon), summing to 3.9 min.", "Together these used 3.2 vCPU-hours.", "These runs were for 4 cuts of its faces together."]}}